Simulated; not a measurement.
{"formula": "Cu14AuGa", "space_group": "Amm2", "property": "Mössbauer parameters", "of": {"nucleus": "197Au"}, "method": {"name": "r²SCAN", "program": "dft", "known_error": "Those of linear gold(I) were 11 to 38% too small, and those of square-planar gold(III) up to 1.9 mm/s off, most of all where the measured one is near zero."}, "notes": ["Spin–orbit coupling is left out, which can move the gradients at and beside Au. In our tests it moved some heavy elements' by next to nothing, and Bi's in Bi₂Se₃ by over half.", "The line was fitted to shifts from −1.47 to +2.45 mm/s, so one outside that range may be further off."], "structure": {"cell": {"a": 8.414, "b": 5.156, "c": 8.907}, "sites": [["Cu", "2a", 0, 0, 0], ["Cu", "2a", 0, 0, 0.4989], ["Cu", "4c", 0.2408, 0, 0.6638], ["Cu", "4c", 0.2468, 0, 0.1652], ["Cu", "4d", 0, 0.2481, 0.2487], ["Cu", "4e", 0.5, 0.2497, 0.5829], ["Cu", "8f", 0.2408, 0.247, 0.4179], ["Au", "2b", 0.5, 0, 0.8332], ["Ga", "2b", 0.5, 0, 0.3329]], "relaxed_in": "r²SCAN", "starting_structure": "a calculated one from the Alexandria database"}, "values": {"sites": {"Au": {"isomer_shift_mm_per_s": null, "quadrupole_splitting_mm_per_s": -0.93, "Vzz_1e21_V_per_m2": -8.21, "asymmetry": 0.67, "Vzz_axis": "along c"}}}, "ground_state": {"method": "r²SCAN", "program": "dft", "energy_above_hull_meV_per_atom": 25, "magnetic_order": "none"}, "notes_on_the_results": {"notes": ["The parameters are for atoms at rest. Velocities are for the γ ray of 77.3 keV. The splitting has the sign of eQVzz, for the ground level's tabulated quadrupole moment Q of +547 mb (Stone, IAEA, INDC(NDS)-0833, 2021).", "At Au the isomer shift comes out as +2.86 mm/s.", "At Au, a coarser mesh of k-points changes the quadrupole splitting by 0.20 mm/s.", "By Löwdin's projections in the DFT code, Au's d orbitals hold 9.67 electrons, and dxy + dx²−y² − (dxz + dyz)/2 − dz² is −0.02, with z along the axis of Vzz. These counts move charge from anions to cations, so they compare only between sites with like neighbours, and to about 0.03 electron. A positive imbalance makes Vzz more positive, but uneven p orbitals, which aren't counted, often outweigh it.", "The isomer shift is against a source in Pt, from the density at the nucleus by a straight line that is fitted to the measured shifts of 12 sites. It misses those by nearly a fifth of their range, so the shift isn't given as a value."]}, "run_times": {"this_property": ["r²SCAN single point with electric field gradients (16 atoms, 1,080 k-points): 66 s on 16 vCPUs (Intel Xeon).", "r²SCAN single point with electric field gradients on a coarser k-mesh as a check (16 atoms, 500 k-points): 2.9 min on 4 vCPUs (Intel Xeon).", "r²SCAN single point (16 atoms, 1,080 k-points): 70 s on 16 vCPUs (AMD EPYC).", "Together these used 48 vCPU-minutes."]}}